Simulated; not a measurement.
{"formula": "CsAgSe4", "space_group": "P2_12_12_1", "property": "spin–orbit splittings at the band edges", "method": {"name": "r²SCAN with spin–orbit coupling", "program": "dft", "known_error": "In our tests on 11 semiconductors with no atom heavier than tellurium, r²SCAN's split-off energies were typically 5% under the measured ones (in Carrier and Wei, arXiv:cond-mat/0403409), while its gaps are usually too narrow, and its spin splittings have had only one test against measurement (Sakano et al., arXiv:1205.3005)."}, "notes": ["The bands, and so the gap, were made self-consistent with spin–orbit coupling, with no atom moved.", "Coordinates of k are in the reciprocal axes of the conventional cell.", "The remaining notes are on the crystal's structure and ground state.", "r²SCAN+rVV10 puts Cu's and Ag's filled d levels too high, so such a compound's gap is typically 0.6 to 1.1 eV too narrow, and can close."], "structure": {"cell": {"a": 5.807, "b": 9.018, "c": 13.744}, "sites": [["Cs", "4a", 0.1573, 0.0571, 0.3334], ["Ag", "4a", 0.0478, 0.1276, 0.0592], ["Se", "4a", 0.1012, 0.5758, 0.9254], ["Se", "4a", 0.1276, 0.6891, 0.612], ["Se", "4a", 0.1431, 0.3617, 0.8242], ["Se", "4a", 0.21, 0.862, 0.0968]], "relaxed_in": "r²SCAN+rVV10", "starting_structure": "a measured one from the Crystallography Open Database"}, "values": {"r²SCAN_gap_without_the_coupling_eV": 1.48, "r²SCAN_gap_with_the_coupling_eV": 1.47, "valence_top_at": "near k = (0.46, 0.42, 0)", "conduction_bottom_at": "near k = (0.46, 0, 0)", "valence_spin_splitting_meV": 13, "conduction_spin_splitting_meV": 3}, "measured": ["Measured: band gap 1.63 eV (optical diffuse reflectance)."], "ground_state": {"method": "r²SCAN+rVV10", "program": "dft", "energy_above_hull_meV_per_atom": 0, "magnetic_order": "none"}, "notes_on_the_results": {"notes": ["Without the coupling, neither edge is a threefold level that lies clear of the other bands, so no split-off energy is given.", "Spins at the valence edge: the band's two branches lie 13 meV apart. The edge lies 0.074 Å⁻¹ from the zone-boundary point k = (0.5, 0.5, 0), where time reversal makes them meet, and 5.7 meV higher than the band there. At that point the level is fourfold, or nearly, so no one linear coefficient describes it. In the directions that were tried, a step of 0.004 Å⁻¹ parts the two levels nearest the gap as an α of up to 0.08 eV Å would, which doesn't count.", "Spins at the conduction edge: the band's two branches lie 2.9 meV apart. The edge lies 0.045 Å⁻¹ from the zone-boundary point k = (0.5, 0, 0), where time reversal makes them meet, and 26 meV lower than the band there. That is more than the splitting, so the edge has been moved by something else, and no linear coefficient describes it."]}, "run_times": {"this_property": ["r²SCAN single point (24 atoms, 12 k-points): 22 s on 4 vCPUs (Intel Xeon).", "r²SCAN single point (24 atoms, 60 k-points): 20 s on 16 vCPUs (AMD EPYC).", "r²SCAN single point with band energies, 3 runs (24 atoms, 12 k-points): from 37 s (bands at 30 k-points) to 61 s (bands at 82 k-points) on 16 vCPUs (AMD EPYC), summing to 2.5 min.", "r²SCAN+SOC single point with band energies (24 atoms, 12 k-points, with a search for the band edges over many further k-points): 5.7 min on 16 vCPUs (AMD EPYC).", "Together these used 2.3 vCPU-hours."]}}